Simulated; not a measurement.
{"formula": "HfCoBi", "space_group": "F-43m", "property": "Pockels effect", "method": {"name": "r²SCAN perturbation theory for χ⁽²⁾, the Raman tensors, the Born charges and the vibrations at Γ, in a clamped cell at 0 K and at low optical frequency", "program": "The DFT code, with our own scripts for combining those by Veithen, Gonze and Ghosez's formula", "known_error": "In our tests on three crystals whose gaps in r²SCAN are under 1.5 eV, CdSe's r was 0.9 times the measured one, GaAs's 1.4 times, and CuCl's had the wrong sign."}, "notes": ["r is in Voigt's notation, with x, y and z along a, b and c. Symmetry gives the entries that aren't listed, and all change sign in the inverted crystal.", "Each largest value is over all polarisations of the light and directions of the field. The field's sense, which isn't given, is the one that makes r positive, and its parts' signs follow that.", "A field E changes the refractive index n by −n³rE/2.", "A direction in square brackets is a lattice vector's.", "If spin–orbit coupling, which this response leaves out, makes the real gap narrower than r²SCAN's is without it, the electrons' response is probably larger, and if it closes or inverts the gap these values don't hold.", "The tests that give the known error had no compound of Bi."], "caution": "The crystal's structure or ground state is in some doubt; see the notes after the results.", "structure": {"cell": {"a": 6.151}, "sites": [["Hf", "4a", 0, 0, 0], ["Co", "4c", 0.25, 0.25, 0.25], ["Bi", "4b", 0.5, 0.5, 0.5]], "relaxed_in": "r²SCAN", "starting_structure": "a calculated one, made by putting other elements into a structure from the Materials Project or the Crystallography Open Database and relaxing it with the learned potential PET-OMat"}, "values": {"largest_r_pm_per_V": 0.51, "largest_n3r_pm_per_V": 39.8, "largest_n3r_over_the_permittivity_along_the_field_pm_per_V": 1.5, "of_the_largest_r": {"light_polarised": "along [111]", "field": "along [111]", "electrons_part_pm_per_V": 1.89, "ions_part_pm_per_V": -1.38, "clamped_permittivity_along_the_field": 26.6, "vibrations_that_give_most": [{"frequency_cm-1": 219, "part_pm_per_V": -1.3, "kinetic_energy": "87% on Co"}]}, "r_pm_per_V": {"r41": 0.44}, "electrons_parts_pm_per_V": {"r41": 1.64}, "ions_parts_pm_per_V": {"r41": -1.2}, "refractive_index": 4.267}, "ground_state": {"method": "r²SCAN", "program": "dft", "energy_above_hull_meV_per_atom": 0, "magnetic_order": "none"}, "notes_on_the_results": {"notes": ["The electrons' response keeps r²SCAN's own gap, which is about 1.1 eV on its k-mesh, though a mesh can miss the band edges. The cell is clamped, as above its acoustic resonances, so the part that a piezoelectric strain adds is left out.", "The product n³r is largest for about the same light and field as r.", "The ratio of n³r to the clamped permittivity along the field is largest for about the same light and field as r.", "The remaining notes are on the crystal's structure and ground state.", "Spin–orbit coupling narrows the gap in r²SCAN little, if at all. In our tests on such compounds of Pb, Bi or Po, that gap was typically 20 to 30% narrower than HSE06's, which may itself be too wide."]}, "run_times": {"this_property": ["r²SCAN DFPT Raman tensors and χ⁽²⁾ with their ground state (3 atoms, 6×6×6 k-mesh, further k-points of its own for the field's response): 61 s on 16 vCPUs (AMD EPYC).", "r²SCAN DFPT Γ-point phonons, permittivity and Born charges with their ground state (3 atoms, 6×6×6 k-mesh, further k-points of its own for the field's response): 16 s on 4 vCPUs (AMD EPYC).", "Together these used 17 vCPU-minutes."]}}